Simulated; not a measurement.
{"formula": "GaTa4Se8", "space_group": "F-43m", "property": "orbital make-up of the electronic states", "method": {"name": "r²SCAN, with Löwdin's projections of the states", "program": "our DFT code", "known_error": "In our tests on 61 crystals, our DFT code and VASP agreed within 0.05 eV on a centre and 1 point on a share nine times in ten, but another choice of orbitals often changes a share by 10 to 60% of itself, and typically moves a centre by 0.1 eV, or by 0.3 for an early metal's d and 0.7 for a metal's p."}, "notes": ["Our DFT code projects the states on free atoms' orbitals, made orthogonal by Löwdin's method, and our own script averages over energy, so counts and shares are approximate.", "A shell's centre is the mean energy of the middle 80% of its filled states, over all its element's atoms, and its marks are the means around their 10% and 90% points. Its count includes its share of the bonds, so a formally empty shell has one too.", "Energies are from the Fermi level, and states are counted down to −17 eV. A shell may have gaps between its marks, so its centre is a mean and needn't be a level. Weight in a distant band can pull a mark far out, and the centre too.", "Densities of states are of both spins, and are converged to about 5%, except beside narrow peaks and in dips. Those at the Fermi level are averaged over about 0.1 eV, so beside a steep edge they take in its tail.", "The rest of the states lies in shells that aren't named, such as most elements' outer s, or in no orbital, as between the atoms. Most metals' empty p shells aren't projected on, so their neighbours' counts and shares take in part of that weight.", "These states are calculated without spin–orbit coupling, which would split Se 4p and Ta 5d."], "structure": {"cell": {"a": 10.442}, "sites": [["Ga", "4a", 0, 0, 0], ["Ta", "16e", 0.3979, 0.3979, 0.3979], ["Se", "16e", 0.1348, 0.1348, 0.1348], ["Se", "16e", 0.6352, 0.6352, 0.6352]], "relaxed_in": "r²SCAN", "starting_structure": "a measured one from the Crystallography Open Database"}, "values": {"filled_shells": {"Ga 4s": {"electrons_per_atom": 1.1, "centre_eV": -8.46, "lower_mark_eV": -14.6, "upper_mark_eV": -4.5}, "Ga 4p": {"electrons_per_atom": 1.7, "centre_eV": null, "lower_mark_eV": null, "upper_mark_eV": -2.6}, "Ta 5d": {"electrons_per_atom": 3.9, "centre_eV": -3.26, "lower_mark_eV": null, "upper_mark_eV": -0.7}, "Se 4p": {"electrons_per_atom": 4.4, "centre_eV": -4.09, "lower_mark_eV": -6.3, "upper_mark_eV": -2.3}}, "states_at_the_fermi_level_per_eV_per_atom": 0.56, "mean_states_per_eV_per_atom_in_ranges_from_the_fermi_level": {"−1.5 to 0 eV": 0.26, "−0.3 to 0 eV": 0.26, "0 to 0.3 eV": 1.08, "0 to 1.5 eV": 0.33}, "shares_at_the_fermi_level_percent": {"Ta 5d": 81, "Se 4p": 12, "Ga 4p": 2, "the rest": 5}, "states_at_the_fermi_level_per_eV_per_atom_of_its_element": {"Ga 4s": 0.01, "Ga 4p": 0.11, "Ta 5d": 1.46, "Se 4p": 0.11}}, "ground_state": {"method": "r²SCAN", "program": "our DFT code", "energy_above_hull_meV_per_atom": 2, "magnetic_order": "none"}, "notes_on_the_results": {"notes": ["Part of Ga 4p lies far down, among the s bands, which pull its lower mark down to −14.3 eV, and can pull its centre too, which comes out at −7.19 eV, so neither is given as a value.", "Part of Ta 5d lies far down, among the s bands, which pull its lower mark down to −8.7 eV, so that isn't given as a value.", "Within 1.5 eV of the Fermi level the density of states, per eV and atom and averaged over about 0.1 eV, is highest (1.36) at +0.25 eV. It stays above half of that from +0.08 to +0.38 eV. Unaveraged, it is under 0.002, as in a gap or a very light band, from about −0.68 to −0.33 eV.", "The remaining notes are on the crystal's structure and ground state.", "The ground state's Fermi level lies about 0.3 eV above a gap of about 0.4 eV, with 1 electron between them for every 13 atoms."]}, "run_times": {"this_property": ["Our DFT code, r²SCAN single point with density of states (13 atoms, 6×6×6 k-mesh, 11×11×11 k-mesh for the density of states): 25 s on 16 vCPUs (AMD EPYC)."]}}